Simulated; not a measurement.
{"formula": "K2NaCo(CN)6", "space_group": "P2_1/c", "property": "large polarons", "method": {"name": "r²SCAN, by Fröhlich's model and Feynman's solution of it, from the band masses, the Born charges and the vibrations at Γ", "program": "dft", "known_error": "In our tests on six simple semiconductors and halides, the electrons' coupling lay within 20% of the value that follows from measurements in five (listed by Devreese, arXiv:cond-mat/0004497) and was half of it in CuCl (whose measured phonon we took from memory), and holes, edges of d or f bands and compounds of Pb, Bi or Po weren't tested."}, "notes": ["Masses are in electron masses, at the polar phonons' energy from each band edge, and α is the Fröhlich coupling. The model leaves out short-range forces, which can trap a carrier whatever its α.", "Here k is in the reciprocal vectors of the cell that is given.", "The remaining notes are on the crystal's structure and ground state.", "The gap in r²SCAN is typically 20 to 30% too narrow, by our tests.", "r²SCAN puts the magnetic metals Cr, Fe and Co too low in energy beside many of their compounds, so this crystal's energy above the hull may be too high."], "structure": {"cell": {"a": 6.997, "b": 7.516, "c": 12.257, "beta": 123.5}, "sites": [["K", "4e", 0.2159, 0.0819, 0.7454], ["Na", "2a", 0, 0, 0], ["Co", "2d", 0.5, 0, 0.5], ["C", "4e", 0.2429, 0.1314, 0.4616], ["C", "4e", 0.324, 0.7084, 0.9511], ["C", "4e", 0.4161, 0.0282, 0.3273], ["N", "4e", 0.0803, 0.2115, 0.4351], ["N", "4e", 0.2094, 0.6653, 0.4193], ["N", "4e", 0.3616, 0.0488, 0.2198]], "relaxed_in": "r²SCAN", "starting_structure": "a measured one from the Crystallography Open Database"}, "values": {"electron_frohlich_coupling": null, "electron_polaron_binding_meV": null, "electron_polaron_mass_m_e": null, "hole_frohlich_coupling": null, "hole_polaron_binding_meV": null, "hole_polaron_mass_m_e": null, "mean_longitudinal_polar_phonon_meV": 21}, "ground_state": {"method": "r²SCAN", "program": "dft", "energy_above_hull_meV_per_atom": 61, "magnetic_order": "none"}, "notes_on_the_results": {"notes": ["ε∞ is 2.47 and ε₀ is 5.39, and 1/ε∞ − 1/ε₀, as a mean over directions, is 0.217. The longitudinal polar modes that screen most lie between 11 and 28 meV.", "Electrons, at the zone-boundary point k = (0.5, 0.5, −0.5): the conductivity mass is 11, and α uses ⟨√m⟩² = 13, over 2 bands. Summed over the polar modes, α is 21.03, and with a mean phonon of 21 meV the length √(ħ/2mω) is 3.8 Å. The polaron is bound by 1030 meV, and its mass is 66000. With the band's anisotropy, the coupling is taken to add to the polaron's mass as α = 23.86 would in a round band. The bands' mixing, which is left out, would make the polaron heavier. By direction and band, the masses run from about 5.8 to 65 or more, so one mass stands for them only roughly. The polaron's binding and mass are unsure, since so strongly coupled a carrier may well trap itself and hop, which a large polaron's model doesn't describe. None of these numbers for the electrons counts as a value, since in r²SCAN another valley at Γ, or a flat stretch of the band, lies within 0.05 eV of their edge, and the model leaves that out.", "Holes, at Γ: the conductivity mass is 5.3, and α uses ⟨√m⟩² = 5.1. Summed over the polar modes, α is 12.95, and with a mean phonon of 21 meV the length √(ħ/2mω) is 6.0 Å. The polaron is bound by 432 meV, and its mass is 3800. With the band's anisotropy, the coupling is taken to add to the polaron's mass as α = 14.70 would in a round band. The polaron's binding and mass are unsure, since so strongly coupled a carrier may well trap itself and hop, which a large polaron's model doesn't describe. None of these numbers for the holes counts as a value, since in r²SCAN another valley at the zone-boundary point k = (0.5, 0.5, −0.5), or a flat stretch of the band, lies within 0.05 eV of their edge, and the model leaves that out."]}, "run_times": {"this_property": ["r²SCAN DFPT Γ-point phonons, permittivity and Born charges with their ground state (32 atoms, 24 k-points, further k-points of its own for the field's response): 2.9 min on 16 vCPUs (Intel Xeon).", "r²SCAN single point with band energies, 7 runs (32 atoms, 24 k-points): from 7 s (bands at 5 k-points) to 37 s (bands at 105 k-points) on 16 vCPUs (Intel Xeon), summing to 1.9 min.", "Together these used 76 vCPU-minutes."]}}